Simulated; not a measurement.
{"stack_from_the_bottom_up": "Al3Sc(111) | NiSi(010)", "subject": "The electrical resistance and the adhesion of a clean, sharp join of two conductors, as at the floor of a via in a chip's wiring.", "series": ["Sharp joins with Al3Sc(111) (what changes is the other conductor, and with it the match of the lattices)", "Sharp joins with NiSi(010) (what changes is the other conductor, and with it the match of the lattices)"], "method": {"structure": "Plane-wave PAW r²SCAN in our DFT code, at 0 K, with a smooth cutoff centred on 480 eV and no spin–orbit coupling. The slab has 96 atoms and 57 Å², with vacuum beyond it and a dipole correction. Its crystals share one plane lattice, at which each bulk was relaxed along the normal. Each lead's outer planes keep that bulk's spacing, and the upper ones move as one block. The rest was relaxed with 14 k-points in the plane and 0.2 eV of Gaussian smearing, without spin.", "search": "The learned potentials PET-MAD-XS and PET-MAD proposed forms, in 360 relaxations and short anneals. Those varied each crystal's translation and twin, and the number of each lead's atoms at its face (by whole formula units), which come from or go to its bulk. 2 of 2 independent searches ended within 0.01 J/m² of PET-MAD's lowest. r²SCAN relaxed 6 forms, and the lowest that kept both leads' crystals whole is given. The faces, their terminations and orientation, and the repeat were chosen, and not searched. The interfaces were kept sharp, so mixing and reaction weren't tried.", "resistance": "Landauer transmission at zero bias between two semi-infinite perfect crystals, from plane-wave PAW DFT in our DFT code, in r²SCAN, PBEsol and LAK (the meta-GGA of Lebeda, Aschebrock and Kümmel), all on one structure. The junction's potential comes from a slab of 176 atoms, with about 15 Å or more of each crystal, k-points that span 38 Å or more, a Gaussian smearing of 0.1 eV and no search for lower electronic states. Each crystal's potential comes from a bulk run of its own. The plane waves fade out smoothly around 480 eV in r²SCAN, 360 eV in PBEsol and 570 eV in LAK. The conductance per area, G, is averaged over the electrons' energies at 300 K, with the atoms at rest, and is summed over 82 inequivalent k-points in r²SCAN, on a fixed mesh of 16×10. With G₁ and G₂ the perfect crystals' ballistic conductances, the specific resistance is 1/G − (1/G₁ + 1/G₂)/2, a formula that takes the arriving electrons' directions to be randomised. 1 fΩ m² is 10⁻¹⁵ Ω m².", "adhesion": "The work of adhesion parts two materials. A bare lead is left with a perfect, pure face, for which any atoms come from or go to its bulk. Each half keeps the stack's plane lattice, and was shaken and relaxed by r²SCAN, with no search for reconstructions. The energies are single points with 32 k-points and 0.15 eV of smearing, extrapolated to none, each with a search for lower electronic states, which tries other magnetic orders in r²SCAN only. PBEsol and RPBE use r²SCAN's structures, scaled evenly to their own mean volume of the two leads."}, "checks_and_errors": {"resistance": "This method missed its lab check. On sharp joins of 27 pairs of elemental metals, the main method differed from the resistances measured in cold, mostly sputtered multilayers by a factor of 1.8 on average, with 16 too high, and several off by over threefold. A magnet counted by a quarter of the sum of its two spins' resistances. Without the 4 pairs that mix most in those samples the mean factor was 1.6. Where two pairs' measurements differ by over 75%, it ordered them rightly 83% of the time. Through a layer of h-BN it was many orders of magnitude under the one measurement, whose transferred sheet may not have been in clean contact. We found no usable measurement for a conducting liner, a residue or a compound's join. As a second code, SIESTA with TBtrans repeated 88 of our smaller junctions in PBEsol, on the same structures and by the same formula. Of those, 53 had a liner or residue, and 81 were drawn at random. It gave no result on 2 more. It hadn't finished 2 more. Our DFT code's whole resistance differed from SIESTA's by a median 1.9%, and by at most 17%.", "adhesion": "Works of adhesion missed our lab check, on 12 similar pairs, nearly all with Cu. Clean cells at 0 K differed from the measurements, most of which were made hot, by 99% of their size on average (10 too high).", "our_tests_of_these_stacks": "In 12 stacks, longer leads with refined k-points moved the resistance by under 4%, but by 9% through graphene. In eight, denser k-points moved the work by under 1%. Relaxing 4 Å more of each lead moved the work by up to 3%, and the resistance by up to 4% in six joins and by 5, 9 and 21% through three crystalline films. In 12 joins drawn at random, a search of twice the effort from another seed found a form over 0.01 J/m² lower once, by 0.02 J/m². Another orientation can change both values far more. ", "limits": "A real join is often rough, mixed or contaminated. A small repeat has no widely spaced misfit dislocations, and fixes the crystals' orientation and strain."}, "layers_in_r²SCAN": {"lower Al3Sc": {"crystal": "L12", "surface_cells": 2, "principal_strains_in_the_plane_percent": [1.1, -1.8], "strain_along_the_normal_percent": 0.1}, "upper NiSi": {"crystal": "MnP type", "axes_of_its_indices_A": [5.1, 3.3, 5.6], "surface_cells": 2, "principal_strains_in_the_plane_percent": [1.9, -1.0], "strain_along_the_normal_percent": -0.4, "least_angle_between_its_closest_rows_and_those_of_the_crystal_below_deg": 14}, "atoms_added_to_the_lower_and_the_upper_lead's_perfect_face": [0, 0]}, "resistance": {"by_method": {"r²SCAN": {"specific_resistance_fOhm_m2": 1.78, "conductance_per_fOhm_m2": 0.279, "perfect_crystal's_ballistic_conductance_per_fOhm_m2": {"lower Al3Sc": 0.551, "upper NiSi": 0.555}, "percent_of_channels_reflected": {"lower Al3Sc": 49.4, "upper NiSi": 49.8}, "percent_that_must_reflect_for_want_of_a_channel_at_the_same_wavevector_of_this_cell": {"lower Al3Sc": 13.0, "upper NiSi": 14.0}, "change_in_the_resistance_on_every_other_k_point_percent": -0.3}, "PBEsol": {"specific_resistance_fOhm_m2": 1.7, "conductance_per_fOhm_m2": 0.2878, "perfect_crystal's_ballistic_conductance_per_fOhm_m2": {"lower Al3Sc": 0.557, "upper NiSi": 0.569}, "percent_of_channels_reflected": {"lower Al3Sc": 48.3, "upper NiSi": 49.4}, "percent_that_must_reflect_for_want_of_a_channel_at_the_same_wavevector_of_this_cell": {"lower Al3Sc": 13.0, "upper NiSi": 14.0}, "change_in_the_resistance_on_every_other_k_point_percent": -2.1}, "LAK": {"specific_resistance_fOhm_m2": 1.85, "conductance_per_fOhm_m2": 0.2725, "perfect_crystal's_ballistic_conductance_per_fOhm_m2": 0.548, "percent_of_channels_reflected": 50.3, "percent_that_must_reflect_for_want_of_a_channel_at_the_same_wavevector_of_this_cell": 13.0, "change_in_the_resistance_on_every_other_k_point_percent": 1.1}}, "range_across_methods_as_percent_of_their_mean": 8.4, "what_it_adds_to_a_via_of_10_by_10_nm_in_r²SCAN_ohm": 17.8, "specific_resistance_if_the_join_scattered_every_electron_at_random_from_r²SCAN's_leads_fOhm_m2": 1.81}, "adhesion": {"lower Al3Sc | upper NiSi": {"work_of_adhesion_J_m2": {"r²SCAN": 2.67, "PBEsol": 2.88, "RPBE": 2.19}, "work_functions_of_the_parted_faces_in_r²SCAN_eV": {"lower half": 4.31, "upper half": 4.83}}}, "other_low_forms": [{"r²SCAN_energy_over_the_given_form_J_m2": 0.02, "r²SCAN_specific_resistance_fOhm_m2": 1.86}], "with_copper_for_comparison": {"Cu(111) | Al3Sc(111)": {"specific_resistance_fOhm_m2": {"r²SCAN": 1.59, "PBEsol": 1.6, "LAK": 1.6}, "work_of_adhesion_J_m2": {"r²SCAN": 2.57, "PBEsol": 2.73, "RPBE": 1.98}}, "Cu(111) | NiSi(010)": {"specific_resistance_fOhm_m2": {"r²SCAN": 0.787, "PBEsol": 0.759, "LAK": 0.808}, "work_of_adhesion_J_m2": {"r²SCAN": 2.72, "PBEsol": 2.91, "RPBE": 2.0}}}, "bonds_and_charges_in_r²SCAN": {"lower Al3Sc | upper NiSi": {"spacing_of_the_two_first_layers_A": 2.08, "their_ranges_of_heights_A": [0.39, 0.27], "pairs_of_the_two_materials": {"Al-Si": {"shortest_A": 2.48, "within_2.78_A": {"per_nm2": 10.5, "mean_A": 2.57}}, "Al-Ni": {"shortest_A": 2.43, "within_3.01_A": {"per_nm2": 15.7, "mean_A": 2.63}}, "Sc-Si": {"shortest_A": 2.6, "within_3.07_A": {"per_nm2": 3.5, "mean_A": 2.68}}, "Sc-Ni": {"shortest_A": 2.71, "within_3.3_A": {"per_nm2": 5.2, "mean_A": 2.8}}}, "atoms_at_the_interface": {"lower Al3Sc": {"Al": {"atoms": 6, "mean_bader_charge_e": 0.35}, "Sc": {"atoms": 2, "mean_bader_charge_e": 1.34}}, "upper NiSi": {"Ni": {"atoms": 4, "mean_bader_charge_e": -0.86}, "Si": {"atoms": 4, "mean_bader_charge_e": -0.33}}}}, "the leads' deeper relaxed planes": {"lower Al3Sc": {"Al": {"atoms": 12, "mean_bader_charge_e": -0.44}, "Sc": {"atoms": 4, "mean_bader_charge_e": 1.27}}, "upper NiSi": {"Ni": {"atoms": 12, "mean_bader_charge_e": -0.51}, "Si": {"atoms": 12, "mean_bader_charge_e": 0.51}}}, "net_bader_charge_e_per_nm2": {"lower Al3Sc": 8.3, "upper NiSi": -8.3}}, "structure": {"about": "The relaxed slab. Its first 16 atoms and its next 24 are perfect crystal, which the lower and the upper lead continue.", "cell_A": [[5.6747, 0.0, 0.0], [0.0, 10.116, 0.0], [0.0, 0.0, 35.0]], "atoms_A": [["Al", 4.256, 9.268, 8.863], ["Al", 1.419, 4.21, 8.863], ["Al", 2.837, 6.739, 8.863], ["Al", 0.0, 1.681, 8.863], ["Al", 1.419, 9.268, 8.863], ["Al", 4.256, 4.21, 8.863], ["Sc", 0.0, 6.739, 8.863], ["Sc", 2.837, 1.681, 8.863], ["Al", 1.419, 0.837, 6.5], ["Al", 4.256, 5.895, 6.5], ["Al", 0.0, 8.424, 6.5], ["Al", 2.837, 3.366, 6.5], ["Al", 4.256, 0.837, 6.5], ["Al", 1.419, 5.895, 6.5], ["Sc", 2.837, 8.424, 6.5], ["Sc", 0.0, 3.366, 6.5], ["Ni", 2.384, 0.088, 24.717], ["Ni", 2.384, 5.146, 24.717], ["Ni", 1.713, 7.675, 24.717], ["Ni", 1.713, 2.617, 24.717], ["Si", 0.169, 9.333, 24.717], ["Si", 0.169, 4.275, 24.717], ["Si", 3.928, 6.804, 24.717], ["Si", 3.928, 1.746, 24.717], ["Ni", 5.221, 7.75, 26.383], ["Ni", 5.221, 2.692, 26.383], ["Ni", 4.55, 5.221, 26.383], ["Ni", 4.55, 0.163, 26.383], ["Si", 3.006, 8.622, 26.383], ["Si", 3.006, 3.564, 26.383], ["Si", 1.09, 6.093, 26.383], ["Si", 1.09, 1.035, 26.383], ["Ni", 2.384, 0.088, 28.048], ["Ni", 2.384, 5.146, 28.048], ["Ni", 1.713, 7.675, 28.048], ["Ni", 1.713, 2.617, 28.048], ["Si", 0.169, 9.333, 28.048], ["Si", 0.169, 4.275, 28.048], ["Si", 3.928, 6.804, 28.048], ["Si", 3.928, 1.746, 28.048], ["Al", 1.44, 4.16, 15.913], ["Al", 4.19, 9.374, 16.157], ["Al", 0.005, 1.783, 16.146], ["Al", 2.831, 6.745, 15.981], ["Al", 4.191, 4.25, 16.055], ["Al", 1.466, 9.289, 15.986], ["Sc", 2.832, 1.716, 15.764], ["Sc", 0.019, 6.77, 16.131], ["Al", 4.265, 5.907, 13.686], ["Al", 1.401, 0.831, 13.567], ["Al", 2.829, 3.385, 13.552], ["Al", 0.006, 8.403, 13.665], ["Al", 1.401, 5.909, 13.642], ["Al", 4.291, 0.822, 13.598], ["Sc", 5.661, 3.362, 13.597], ["Sc", 2.855, 8.436, 13.624], ["Al", 1.418, 7.579, 11.248], ["Al", 4.258, 2.528, 11.217], ["Al", 0.002, 5.066, 11.24], ["Al", 2.837, -0.002, 11.233], ["Al", 4.259, 7.578, 11.246], ["Al", 1.414, 2.529, 11.215], ["Sc", 2.842, 5.063, 11.265], ["Sc", -0.003, 10.098, 11.264], ["Ni", 2.348, 0.073, 18.067], ["Ni", 2.292, 5.168, 17.948], ["Ni", 1.776, 7.676, 18.123], ["Ni", 1.693, 2.62, 18.056], ["Si", 0.149, 9.213, 18.131], ["Si", 0.129, 4.301, 18.115], ["Si", 3.898, 6.83, 18.221], ["Si", 3.911, 1.735, 18.131], ["Ni", 5.264, 7.734, 19.812], ["Ni", 5.212, 2.71, 19.741], ["Ni", 4.523, 5.228, 19.786], ["Ni", 4.569, 0.181, 19.739], ["Si", 3.022, 8.657, 19.716], ["Si", 2.96, 3.62, 19.664], ["Si", 1.114, 6.076, 19.684], ["Si", 1.083, 1.04, 19.674], ["Ni", 2.389, 0.096, 21.387], ["Ni", 2.376, 5.135, 21.421], ["Ni", 1.721, 7.673, 21.386], ["Ni", 1.713, 2.615, 21.363], ["Si", 0.191, 9.357, 21.405], ["Si", 0.181, 4.283, 21.404], ["Si", 3.907, 6.806, 21.416], ["Si", 3.919, 1.759, 21.386], ["Ni", 5.22, 7.758, 23.051], ["Ni", 5.217, 2.694, 23.05], ["Ni", 4.547, 5.222, 23.063], ["Ni", 4.552, 0.173, 23.063], ["Si", 3.004, 8.629, 23.051], ["Si", 3.002, 3.553, 23.05], ["Si", 1.082, 6.097, 23.061], ["Si", 1.095, 1.042, 23.05]]}, "run_times": ["r²SCAN relaxation of a bulk crystal, in our DFT code, 2 runs (4 to 8 atoms): 9 to 23 s each on 16 vCPUs (AMD EPYC, Intel Xeon).", "r²SCAN relaxation of the bulk crystals on their common plane lattice, in our DFT code (4 atoms): 63 s on 16 vCPUs (AMD EPYC).", "search for the stack's forms with the learned potentials PET-MAD-XS and PET-MAD, 2 runs (96 atoms): 485 to 561 s each on 16 vCPUs (AMD EPYC).", "r²SCAN relaxation of the stack, in our DFT code, 6 runs (96 to 98 atoms): 178 to 575 s each on 16 vCPUs (AMD EPYC, Intel Xeon).", "r²SCAN single point of a strained bulk crystal, in our DFT code (8 atoms): 150 s on 16 vCPUs (Intel Xeon).", "r²SCAN single point, in our DFT code, 3 runs (40 to 96 atoms): 306 to 2,599 s each on 16 vCPUs (Intel Xeon).", "r²SCAN single point, in our DFT code, in which at least one calculation stopped for want of memory: 1,506 s on 16 vCPUs (Intel Xeon).", "r²SCAN single point, in our DFT code (96 atoms): 965 s on 32 vCPUs (Intel Xeon).", "r²SCAN relaxation of one of the parted halves, in our DFT code, 2 runs (40 to 56 atoms): 55 to 58 s each on 16 vCPUs (AMD EPYC, Intel Xeon).", "PBEsol relaxation of a bulk crystal, in our DFT code, 2 runs (4 to 8 atoms): 8 to 32 s each on 16 vCPUs (AMD EPYC).", "PBEsol single point, in our DFT code, 3 runs (40 to 96 atoms): 137 to 482 s each on 16 vCPUs (AMD EPYC, Intel Xeon).", "RPBE relaxation of a bulk crystal, in our DFT code, 2 runs (4 to 8 atoms): 17 to 24 s each on 16 vCPUs (AMD EPYC, Intel Xeon).", "RPBE single point, in our DFT code, 3 runs (40 to 96 atoms): 149 to 2,175 s each on 16 vCPUs (AMD EPYC, Intel Xeon).", "r²SCAN transmission in our DFT code, 2 runs (176 atoms): 631 to 1,059 s each on 32 vCPUs (AMD EPYC, Intel Xeon).", "PBEsol transmission in our DFT code (176 atoms): 672 s on 32 vCPUs (Intel Xeon).", "LAK transmission in our DFT code (176 atoms): 1,683 s on 32 vCPUs (Intel Xeon)."]}